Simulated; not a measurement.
{"material": "amorphous SiO₂/largely crystalline HfO₂ with an oxide layer of 50% Dy and 50% Nd", "family": "dipole layers between amorphous silica and largely crystalline hafnia", "design": {"dopant": "Dy", "codopant": "Nd", "share": 50}, "added_cations_1e14_per_cm2": {"Dy": 3.63, "Nd": 3.63}, "method": "Learned potentials made this structure. NEP89 quenched the two films, and PET-MAD relaxed them, and then, with every mass set to 25 u, melted the middle of the stack at 5000 K, held it at 3200 K for 4.5 ps, cooled it to 1400 K in 9 ps and then to 100 K, and relaxed it. r²SCAN in our DFT code at 500 eV (PAW, Γ point, dipole correction) then relaxed it for up to 12 steps, towards 0.12 eV/Å. Atoms tagged 0 stayed where the potentials put them, and those tagged 2 moved as one body. The undoped stacks' and crystalline oxides' values were calculated beforehand in our DFT code, with the same PAW files. A threshold shift is the vacuum step of a blank, which is the same stack with a layer of HfO₂, less this stack's. The learned potential is poor for open 4f shells, so it melted Y in place of Dy, and only the DFT relaxation tells the two apart. There Dy is trivalent, with its 4f electrons held in the core, so their levels are left out of the gap. The learned potential is poor for open 4f shells, so it melted La in place of Nd, and only the DFT relaxation tells the two apart. There Nd is trivalent, with its 4f electrons held in the core, so their levels are left out of the gap.", "check_against_measurements": "This method missed its check: for six elements, differences between mean shifts were 0.32 V off, where 0.25 was allowed and predicting no change gives 0.44. That supports a large change's direction, and not its size. The other quantities are unchecked. Measured with Dy alone, in other stacks: about −0.25 V from a 1 nm cap, of which an unknown share reached the interface (Van Elshocht et al., Journal of Vacuum Science and Technology B 27, 209, 2009). No measured shift was compared for Nd.", "limits": "There is no silicon channel, gate metal or fixed charge, and the layer was put at the interface by hand. The potentials have no explicit long-range electrostatics. PET-MAD's energies favour large dipoles more than r²SCAN's do, so it probably exaggerates differences between layers. The slab's free faces can set its gap. The melt's height is fixed by an assumed volume for each oxide, which the added thickness mostly repeats.", "note": "This is one small glass. Its step scatters from glass to glass by 0.6 to 1.2 V, depending on the layer, so only the mean of many is a prediction. A state's shares are as our DFT code divides it among the atoms, and another division would give other shares.", "caution": "Some of these results are doubtful; see the notes after them.", "zero_of_the_shifts": "The blank only adds HfO₂ to HfO₂, which should shift nothing, yet its vacuum step lies 0.26 ± 0.05 V from that of the stack with no layer, for an unknown cause. So the zero of these shifts is unsure by about that much, and those from the blank were mostly more negative than the measured ones.", "threshold_shift_of_all_cells_V": {"mean": -0.592, "standard_error": 0.069, "cells": 128, "mean_from_the_stack_with_no_layer": -0.327}, "r2SCAN": {"vacuum_step_hafnia_less_silica_eV": -0.706, "slab_gap_eV": 4.246, "highest_filled_state_shares": {"O": 0.95, "Si": 0.0, "Hf": 0.03, "Dy": 0.01, "Nd": 0.01}, "lowest_empty_state_shares": {"O": 0.4, "Si": 0.0, "Hf": 0.6, "Dy": 0.0, "Nd": 0.0}, "threshold_shift_V": -0.32, "largest_force_left_eV_per_angstrom": 0.153, "dopants": {"Dy": {"effective_coordination_number": 5.42, "oxygen_bond_angstrom": 2.26, "share_of_its_oxygens_on_Si": 0.3, "share_of_its_oxygens_on_Hf": 0.6}, "Nd": {"effective_coordination_number": 5.29, "oxygen_bond_angstrom": 2.373, "share_of_its_oxygens_on_Si": 0.37, "share_of_its_oxygens_on_Hf": 0.53}}, "Si_O_Si_bridges": 45, "oxygens_on_one_Si": 6, "O_O_bonds": 0}, "structure_from_the_learned_potentials": {"cell_angstrom": [10.5, 10.5, 29.0], "elements": "O Si O Si O O O O O O Si O Si O O O O Si O Si O O O Si O O Si O O O O Si Si Si O O Si O Si O O O O O O O Si Si Si O Si O Si Si O Si O O O O Si O Si Si O O O O O O Si O O Hf O O O O O O O Hf O O Hf O O Hf Hf Hf Hf O O O O O Hf O O O O O Hf O Hf Hf Hf O Hf O Hf Hf O O O Hf O Hf Hf O O O O Hf O O O O O O Hf O O Hf O O Hf O O Hf Hf O O O Dy O O O Dy O Nd O O Nd Dy O O O Nd O O Dy O Nd", "tags": "10001100010110110101101110011001111100011100111000100111100001000000010011211212221112221112221121211221212112211211211221221222211222112112221111111111111111111111", "positions_angstrom": [[1.521, 3.787, 9.641], [8.499, 0.38, 6.383], [6.005, 5.307, 7.975], [9.253, 5.872, 6.918], [6.737, 1.718, 12.111], [6.661, 3.686, 10.169], [2.183, 1.842, 8.164], [8.112, 10.235, 7.826], [0.698, 2.908, 6.244], [6.045, 9.033, 9.224], [9.8, 2.844, 7.091], [9.206, 5.616, 10.937], [1.03, 2.258, 9.246], [5.594, 0.103, 7.357], [3.224, 2.529, 13.785], [8.979, 0.406, 11.35], [1.512, 9.627, 7.832], [6.283, 8.357, 10.652], [10.091, 1.973, 8.427], [9.033, 6.895, 9.904], [4.234, 3.931, 9.51], [7.318, 10.379, 5.371], [6.872, 0.887, 9.764], [2.894, 4.453, 10.238], [6.696, 9.562, 11.726], [7.854, 5.862, 6.086], [1.434, 7.113, 6.069], [0.041, 7.777, 13.291], [2.91, 8.594, 9.75], [1.994, 0.681, 5.803], [9.397, 4.352, 7.457], [0.598, 8.127, 11.823], [0.039, 0.687, 11.807], [3.72, 3.905, 13.185], [10.1, 4.842, 13.494], [4.905, 7.638, 11.208], [5.011, 2.874, 6.168], [5.503, 6.865, 5.868], [4.252, 7.87, 5.876], [7.567, 7.416, 10.404], [2.181, 7.598, 11.959], [0.847, 1.448, 10.62], [9.069, 6.907, 8.182], [4.816, 9.271, 5.16], [10.276, 7.837, 10.448], [2.999, 6.063, 10.031], [6.598, 3.305, 11.774], [2.5, 8.381, 8.224], [2.096, 2.129, 6.559], [8.59, 2.023, 6.361], [3.316, 7.436, 10.796], [5.71, 4.23, 5.587], [5.738, 3.947, 8.852], [8.86, 5.299, 12.543], [5.341, 3.864, 12.637], [7.376, 0.512, 11.263], [7.899, 3.959, 12.471], [1.685, 7.072, 7.688], [0.053, 6.23, 5.95], [9.991, 10.393, 6.077], [1.025, 9.971, 6.302], [2.896, 4.236, 11.826], [6.66, 10.376, 8.539], [6.28, 5.552, 6.374], [3.852, 8.416, 7.343], [5.303, 1.534, 5.286], [3.381, 3.003, 6.134], [5.571, 2.79, 7.713], [1.128, 8.597, 5.474], [0.116, 1.315, 13.256], [5.718, 0.02, 5.734], [2.946, 6.941, 5.383], [1.209, 2.56, 19.839], [8.274, 9.18, 17.723], [6.503, 9.248, 22.02], [4.718, 5.43, 20.133], [1.476, 10.463, 15.941], [6.501, 4.001, 22.022], [1.046, 3.409, 16.362], [8.254, 3.675, 23.832], [8.253, 8.926, 23.833], [4.751, 5.115, 22.315], [1.253, 7.747, 15.952], [1.158, 7.827, 19.205], [10.141, 1.152, 19.634], [10.002, 9.249, 22.017], [1.26, 1.233, 23.78], [8.252, 10.364, 22.307], [1.199, 3.937, 18.296], [2.937, 1.451, 19.719], [8.361, 4.383, 18.121], [10.005, 1.274, 21.826], [4.754, 1.233, 23.779], [2.999, 4.002, 22.022], [3.779, 5.092, 14.288], [1.296, 0.09, 20.219], [4.753, 10.363, 22.308], [4.709, 0.054, 20.237], [1.25, 3.673, 23.84], [5.047, 0.454, 15.44], [7.612, 2.536, 15.133], [6.502, 6.525, 21.83], [3.002, 7.779, 23.412], [10.182, 5.452, 18.155], [3.002, 2.526, 23.407], [6.451, 1.52, 16.351], [10.002, 2.528, 23.408], [10.132, 10.13, 18.154], [1.458, 9.203, 17.559], [1.248, 8.926, 23.834], [1.252, 5.113, 22.314], [10.086, 6.671, 19.743], [9.696, 2.813, 18.43], [3.005, 1.279, 21.82], [7.596, 10.295, 16.187], [2.988, 6.66, 19.587], [4.748, 3.673, 23.836], [6.537, 6.813, 19.624], [4.681, 9.33, 18.594], [10.005, 3.998, 22.021], [8.245, 1.236, 23.777], [3.307, 8.031, 17.769], [1.258, 6.485, 23.784], [1.251, 10.365, 22.307], [8.285, 5.313, 20.099], [3.007, 6.529, 21.828], [3.001, 9.253, 22.025], [10.002, 6.525, 21.83], [8.254, 6.485, 23.785], [8.866, 7.887, 16.49], [6.364, 1.446, 19.749], [6.5, 1.275, 21.821], [4.753, 8.922, 23.833], [6.503, 7.777, 23.412], [6.979, 2.798, 18.338], [4.695, 7.873, 19.968], [10.002, 7.781, 23.409], [4.719, 2.568, 19.976], [2.961, 2.765, 18.114], [6.5, 2.528, 23.405], [8.254, 5.115, 22.312], [4.752, 6.482, 23.789], [1.336, 5.375, 20.179], [8.224, 0.45, 20.055], [3.395, 6.692, 15.846], [2.976, 0.046, 18.163], [5.562, 6.869, 15.626], [2.899, 5.399, 17.968], [4.808, 4.045, 18.382], [3.642, 8.51, 14.582], [9.85, 2.851, 14.836], [6.569, 5.498, 18.116], [0.842, 9.746, 11.919], [5.934, 8.915, 14.778], [1.671, 9.196, 14.267], [8.455, 7.848, 19.472], [5.911, 0.442, 18.101], [8.577, 4.832, 16.144], [6.429, 4.821, 14.957], [8.037, 6.341, 13.499], [5.154, 3.19, 16.312], [9.798, 6.555, 15.153], [6.39, 8.345, 18.122], [3.025, 1.837, 15.919]]}, "structure_after_r2SCAN": {"cell_angstrom": [10.5, 10.5, 29.0], "elements": "O Si O Si O O O O O O Si O Si O O O O Si O Si O O O Si O O Si O O O O Si Si Si O O Si O Si O O O O O O O Si Si Si O Si O Si Si O Si O O O O Si O Si Si O O O O O O Si O O Hf O O O O O O O Hf O O Hf O O Hf Hf Hf Hf O O O O O Hf O O O O O Hf O Hf Hf Hf O Hf O Hf Hf O O O Hf O Hf Hf O O O O Hf O O O O O O Hf O O Hf O O Hf O O Hf Hf O O O Dy O O O Dy O Nd O O Nd Dy O O O Nd O O Dy O Nd", "tags": "10001100010110110101101110011001111100011100111000100111100001000000010011211212221112221112221121211221212112211211211221221222211222112112221111111111111111111111", "positions_angstrom": [[1.552, 3.849, 9.587], [8.499, 0.38, 6.383], [6.005, 5.307, 7.975], [9.253, 5.872, 6.918], [6.718, 1.714, 12.075], [6.731, 3.67, 10.094], [2.183, 1.842, 8.164], [8.112, 10.235, 7.826], [0.698, 2.908, 6.244], [6.084, 9.016, 9.205], [9.8, 2.844, 7.091], [9.283, 5.527, 10.705], [1.038, 2.315, 9.228], [5.594, 0.103, 7.357], [3.497, 2.58, 13.396], [9.011, 0.418, 11.331], [1.512, 9.627, 7.832], [6.333, 8.33, 10.623], [10.091, 1.973, 8.427], [9.068, 6.884, 9.849], [4.252, 3.882, 9.495], [7.318, 10.379, 5.371], [6.883, 0.884, 9.754], [2.936, 4.534, 10.143], [6.726, 9.559, 11.706], [7.854, 5.862, 6.086], [1.434, 7.113, 6.069], [0.086, 7.901, 13.161], [2.965, 8.631, 9.728], [1.994, 0.681, 5.803], [9.397, 4.352, 7.457], [0.676, 8.105, 11.692], [0.106, 0.624, 11.701], [3.934, 4.048, 13.007], [10.364, 4.887, 13.174], [4.958, 7.615, 11.166], [5.011, 2.874, 6.168], [5.503, 6.865, 5.868], [4.252, 7.87, 5.876], [7.625, 7.41, 10.408], [2.196, 7.459, 11.822], [0.854, 1.56, 10.62], [9.069, 6.907, 8.182], [4.816, 9.271, 5.16], [10.318, 7.806, 10.35], [3.127, 6.114, 9.791], [6.764, 3.31, 11.7], [2.5, 8.381, 8.224], [2.096, 2.129, 6.559], [8.59, 2.023, 6.361], [3.375, 7.416, 10.71], [5.71, 4.23, 5.587], [5.738, 3.947, 8.852], [9.032, 5.206, 12.314], [5.585, 4.071, 12.519], [7.408, 0.525, 11.243], [8.21, 3.773, 12.231], [1.685, 7.072, 7.688], [0.053, 6.23, 5.95], [9.991, 10.393, 6.077], [1.025, 9.971, 6.302], [3.025, 4.494, 11.734], [6.66, 10.376, 8.539], [6.28, 5.552, 6.374], [3.852, 8.416, 7.343], [5.303, 1.534, 5.286], [3.381, 3.003, 6.134], [5.571, 2.79, 7.713], [1.128, 8.597, 5.474], [0.312, 1.091, 13.203], [5.718, 0.02, 5.734], [2.946, 6.941, 5.383], [1.507, 2.75, 19.334], [8.41, 9.353, 17.102], [6.827, 9.465, 21.46], [5.057, 5.653, 19.573], [1.676, 10.82, 15.688], [6.824, 4.218, 21.461], [1.319, 3.683, 15.884], [8.577, 3.892, 23.272], [8.577, 9.144, 23.273], [5.075, 5.333, 21.754], [1.398, 8.085, 15.721], [1.44, 8.05, 18.801], [10.425, 1.347, 19.089], [10.326, 9.466, 21.456], [1.583, 1.45, 23.219], [8.575, 10.581, 21.746], [1.493, 4.175, 17.82], [3.264, 1.694, 19.185], [8.651, 4.532, 17.633], [10.329, 1.492, 21.265], [5.077, 1.45, 23.219], [3.323, 4.219, 21.462], [3.929, 5.178, 14.15], [1.616, 0.249, 19.558], [5.077, 10.58, 21.747], [5.075, 0.28, 19.667], [1.574, 3.89, 23.28], [5.176, 0.58, 15.233], [7.968, 2.585, 14.776], [6.826, 6.742, 21.27], [3.325, 7.996, 22.851], [10.46, 5.715, 17.554], [3.325, 2.743, 22.846], [6.741, 1.652, 15.912], [10.326, 2.746, 22.847], [10.27, 10.307, 17.643], [1.727, 9.536, 17.273], [1.571, 9.143, 23.274], [1.576, 5.331, 21.754], [10.341, 6.909, 19.184], [9.999, 3.01, 17.928], [3.328, 1.496, 21.259], [7.737, 10.319, 15.463], [3.277, 6.91, 19.054], [5.072, 3.89, 23.275], [6.803, 6.972, 19.046], [5.034, 9.525, 18.049], [10.329, 4.215, 21.46], [8.569, 1.453, 23.217], [3.551, 8.289, 17.343], [1.582, 6.703, 23.223], [1.575, 10.582, 21.746], [8.582, 5.503, 19.541], [3.33, 6.746, 21.267], [3.324, 9.471, 21.464], [10.325, 6.742, 21.27], [8.578, 6.702, 23.225], [8.973, 7.936, 16.001], [6.716, 1.618, 19.228], [6.824, 1.493, 21.261], [5.077, 9.14, 23.273], [6.827, 7.994, 22.851], [7.278, 2.95, 17.798], [5.005, 8.107, 19.452], [10.326, 7.998, 22.849], [5.055, 2.762, 19.4], [3.233, 3.036, 17.624], [6.824, 2.745, 22.844], [8.578, 5.332, 21.752], [5.076, 6.7, 23.229], [1.616, 5.574, 19.616], [8.562, 0.704, 19.623], [3.528, 6.994, 15.392], [3.397, 0.331, 17.65], [5.667, 7.163, 15.101], [3.195, 5.651, 17.453], [5.083, 4.246, 17.845], [3.638, 8.824, 14.121], [10.144, 2.974, 14.485], [6.857, 5.638, 17.495], [0.951, 9.72, 11.619], [5.947, 9.2, 14.232], [1.625, 9.533, 14.022], [8.701, 8.049, 18.925], [6.613, 0.411, 17.652], [8.836, 4.886, 15.684], [6.651, 5.15, 14.728], [8.136, 6.216, 13.198], [5.446, 3.291, 15.836], [10.148, 6.592, 14.981], [6.613, 8.376, 17.529], [3.316, 2.009, 15.547]]}, "notes_on_the_results": {"known_limit": "Where our DFT code holds a lanthanide's 4f shell in the core, it uses pslibrary's PAW files with an added f projector. That projector was set by agreement with VASP, so a repeat in VASP isn't wholly independent. "}, "run_times": ["melt and quench of 2 cells with the learned potential PET-MAD, 64 runs (164 atoms): 3,372 to 6,911 s each on 4 vCPUs (AMD EPYC).", "r²SCAN relaxation in our DFT code, 128 runs (164 atoms): 130 to 1,704 s each on 16 vCPUs (AMD EPYC, Intel Xeon).", "HSE06 single point in our DFT code, 4 runs (164 atoms): 450 to 790 s each on 16 vCPUs (AMD EPYC)."]}